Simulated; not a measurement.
{"reaction": "MgCpCl → MgCp + Cl", "what": "Loss of Cl from chloro(cyclopentadienyl)magnesium as a radical, in the gas", "ligands": {"Cp": "cyclopentadienyl"}, "about": "Each species is calculated as one uncharged molecule in vacuum, in its lowest form found, whatever its form in a real solid, liquid or vapour. Molecules are chosen to fill series, and some have never been made.", "series": ["Loss of X from MgCpX as a radical, in the gas"], "method": {"program": "The DFT code, in Gaussian basis sets, with all electrons and scalar relativity (X2C).", "structures": "Shapes, conformers and spins were searched with the learned potential OrbMol-v2. The lowest few of each spin were then relaxed in PBE0-D3(BJ), which also gave the harmonic vibrations. That used x2c-TZVPPall on C and H, and the energies' basis on other atoms.", "energies": "Single points on those structures, each with a search for lower electronic states, in x2c-TZVPPall (quadruple zeta from K on) with added diffuse functions, and with no counterpoise correction. Open shells are unrestricted, and so is a singlet where that lowers it. Each species has the spin that is lowest in ωB97M-V, which is the main method. ωB97M(2) is a double hybrid.", "CCSD(T)": "On restricted Hartree–Fock orbitals, in x2c-TZVPPall, plus MP2's change on going to x2c-QZVPPall with added diffuse functions. Hf to Hg instead have cc-pwCVTZ-PP and cc-pwCVQZ-PP, with core potentials. The valence is correlated, with any shells just under it, and the rest is frozen. It isn't extrapolated to a complete basis.", "thermal_terms": "An ideal gas at 1 bar, of rigid rotors with PBE0-D3(BJ)'s unscaled harmonic vibrations. The entropy of modes under about 100 cm⁻¹ is damped by Grimme's formula. Only one conformer counts, so entropies and free energies of floppy molecules are rough. All the methods share these terms, and the spin–orbit shift.", "charges_and_bond_orders": "Intrinsic charges and spin populations come from the DFT code's own form of intrinsic atomic orbitals, and bond orders are Wiberg–Mayer indices in similar orbitals.", "spin_orbit_coupling": "Only degenerate radicals' first-order lowering is counted, from their PBE0 orbitals, or for a free atom from the DFT code's built-in PBE atom."}, "check_against_measurements": "This reaction counts as unchecked, as the check had too few cases like it. On 36 measured main-group bond enthalpies (nearly all to H, halogens or alkyls, and none of them to Ga or In), ωB97M-V is off by a mean of 10 kJ/mol (3.1%), and passes the marks that were set beforehand.", "check_of_the_search": "Of 139 random reactions that were searched again, with 2.5 times the effort and other random starts, 0 of 263 species and 2 of 32 saddles came out over 4 kJ/mol lower. The largest fall in a barrier was 41 kJ/mol (13%). The reaction enthalpies moved by a mean of 0.1 kJ/mol (0.04%). That leaves out 1 whose repeat hadn't ended.", "products_less_reactants": {"enthalpy_at_298_K_kJ_per_mol": {"ωB97M-V": 483.7, "PBE0-D3(BJ)": 463.0, "r²SCAN-D4": 469.6, "ωB97M(2)": 461.0, "CCSD(T)": 468.9}, "agreement": "The 5 values agree on its sign. They span 23 kJ/mol, or 5% of ωB97M-V's.", "its_parts_kJ_per_mol": {"ωB97M-V electronic energy": 490.0, "spin–orbit shift": -3.7, "PBE0-D3(BJ) zero-point energy": -4.4, "heating to 298 K": 1.7}, "PBE0-D3(BJ)_entropy_at_298_K_J_per_mol_K": 126, "ωB97M-V_Gibbs_energy_at_1_bar_kJ_per_mol": {"298 K": 446, "500 K": 419, "700 K": 392}, "D3(BJ)_dispersion's_part_of_PBE0's_value_kJ_per_mol": 4.9}, "the_broken_bond_in_PBE0-D3(BJ)": {"ligand": "Cl", "distances_Å": {"Mg–Cl": 2.189}, "bond_order": 0.41, "relaxed_force_constant_N_per_m": 193, "ligand's_intrinsic_charge_e": -0.79, "ligand's_Bader_charge_e": -0.86, "electronic_energy_to_part_the_unrelaxed_fragments_kJ_per_mol": 471, "their_relaxation_afterwards_kJ_per_mol": {"the rest": -2, "the ligand": 0}}, "ceilings_on_the_rate": {"method": "A rough ceiling, as no path was searched: the equilibrium constant, times the rate at which the two products would rejoin if every collision of hard spheres 5 Å across did so, and at most kT/h. A barrier to rejoining, a change of spin or the need to line up makes the real rate lower, perhaps by powers of ten. It's the forward rate alone, in the high-pressure limit, so a small molecule at a reactor's pressure can be far slower, and a surface far faster. The rates aren't checked against measurements, and an error of 10 kJ/mol changes one 8-fold at 300 °C. The methods share their entropies, whose error can be tenfold too, and isn't in the spread.", "200 °C": {"log10_of_the_rate_per_s": {"ωB97M-V": -36.8, "PBE0-D3(BJ)": -34.5, "r²SCAN-D4": -35.3, "ωB97M(2)": -34.3, "CCSD(T)": -35.2}, "spread_across_methods_in_powers_of_ten": 2.5, "in_ωB97M-V": {"set_by": "the products' parting", "ΔH_kJ_per_mol": 484, "log10_of_the_prefactor_of_exp(−ΔH/RT)_per_s": 16.6}}, "300 °C": {"log10_of_the_rate_per_s": {"ωB97M-V": -27.5, "PBE0-D3(BJ)": -25.6, "r²SCAN-D4": -26.2, "ωB97M(2)": -25.4, "CCSD(T)": -26.1}, "spread_across_methods_in_powers_of_ten": 2.1, "in_ωB97M-V": {"set_by": "the products' parting", "ΔH_kJ_per_mol": 484, "log10_of_the_prefactor_of_exp(−ΔH/RT)_per_s": 16.6}}, "400 °C": {"log10_of_the_rate_per_s": {"ωB97M-V": -20.9, "PBE0-D3(BJ)": -19.3, "r²SCAN-D4": -19.8, "ωB97M(2)": -19.2, "CCSD(T)": -19.8}, "spread_across_methods_in_powers_of_ten": 1.8, "in_ωB97M-V": {"set_by": "the products' parting", "ΔH_kJ_per_mol": 484, "log10_of_the_prefactor_of_exp(−ΔH/RT)_per_s": 16.6}}}, "species": [{"species": "MgCpCl", "name": "chloro(cyclopentadienyl)magnesium", "formula": "C5H5ClMg", "spin": "singlet", "starts_relaxed": {"by the learned potential": 24, "by DFT, until clearly higher": 1}, "in_PBE0-D3(BJ)": {"bonds_to_the_centre": [{"ligand": "Cp", "count": 1, "binds": "by 5 of its 5 possible donor atoms", "distances_Å": {"Mg–C": [2.292, 2.292, 2.292, 2.292, 2.292]}, "sum_of_those_bonds'_orders": 0.29, "ligand's_intrinsic_charge_e": -0.9}, {"ligand": "Cl", "count": 1, "distances_Å": {"Mg–Cl": 2.189}, "bond_order": 0.41, "relaxed_force_constant_N_per_m": 193, "ligand's_intrinsic_charge_e": -0.79}], "angles_degrees": {"Cl–Mg–Cp": [180]}, "centre's_charge_e": {"intrinsic": 1.69, "Bader": 1.69}, "dipole_moment_D": 3.02, "highest_filled_level_eV": -7.32, "orbital_gap_eV": 6.51, "zero_point_energy_kJ_per_mol": 223.8, "entropy_at_298_K_J_per_mol_K": 334, "strongest_harmonic_infrared_bands_[cm⁻¹,km/mol]": [[278, 7], [567, 109], [810, 265], [1032, 50], [1151, 5]], "atoms_Å": "Mg 0.000 0.000 0.000; C -0.945 0.359 -2.057; C -1.991 0.243 -1.109; C -1.948 -1.065 -0.569; C -0.876 -1.757 -1.182; C -0.256 -0.877 -2.102; H -0.725 1.231 -2.655; H -2.709 1.009 -0.860; H -2.629 -1.471 0.165; H -0.593 -2.783 -0.996; H 0.579 -1.115 -2.743; Cl 1.337 0.696 1.587"}}, {"species": "MgCp", "name": "(cyclopentadienyl)magnesium", "formula": "C5H5Mg", "spin": "doublet", "⟨S²⟩_in_ωB97M-V": 0.75, "starts_relaxed": {"by the learned potential": 24, "by DFT, until clearly higher": 1}, "in_PBE0-D3(BJ)": {"bonds_to_the_centre": [{"ligand": "Cp", "count": 1, "binds": "by 5 of its 5 possible donor atoms", "distances_Å": {"Mg–C": [2.349, 2.349, 2.351, 2.352, 2.353]}, "sum_of_those_bonds'_orders": 0.27, "ligand's_intrinsic_charge_e": -0.94}], "centre's_charge_e": {"intrinsic": 0.94, "Bader": 0.89}, "centre's_intrinsic_spin_population": 0.94, "dipole_moment_D": 0.46, "highest_filled_level_eV": -4.89, "orbital_gap_eV": 2.96, "zero_point_energy_kJ_per_mol": 219.4, "entropy_at_298_K_J_per_mol_K": 295, "strongest_harmonic_infrared_bands_[cm⁻¹,km/mol]": [[383, 48], [802, 247], [1033, 30], [1156, 8], [1470, 5]], "atoms_Å": "Mg 0.000 0.000 0.000; C -0.815 2.184 -0.316; C 0.221 2.251 0.643; C 1.426 1.867 0.013; C 1.135 1.562 -1.337; C -0.250 1.758 -1.540; H -1.852 2.436 -0.150; H 0.114 2.563 1.672; H 2.402 1.834 0.474; H 1.850 1.255 -2.087; H -0.779 1.628 -2.472"}}, {"species": "Cl", "name": "chlorine atom", "formula": "Cl", "smiles": "[Cl]", "spin": "doublet", "⟨S²⟩_in_ωB97M-V": 0.752}], "run_times": ["search over shapes, conformers and spins, with the learned potential OrbMol-v2, 2 runs (11 to 12 atoms): 19 to 45 s each on 4 vCPUs (AMD EPYC).", "PBE0-D3(BJ) relaxations and vibrations, in the DFT code, 3 runs (1 to 12 atoms): 5 to 144 s each on 4 vCPUs (AMD EPYC, Intel Xeon).", "single points in four functionals, with PBE0's charges and bond orders, in the DFT code, 3 runs (1 to 12 atoms): 7 to 99 s each on 4 vCPUs (AMD EPYC, Intel Xeon).", "CCSD(T) in a triple-zeta basis, and MP2 in a quadruple-zeta one, in the DFT code, 2 runs (11 to 12 atoms): 66 to 84 s each on 16 vCPUs (AMD EPYC).", "CCSD(T) in a triple-zeta basis, and MP2 in a quadruple-zeta one, in the DFT code (1 atoms): 4 s on 4 vCPUs (AMD EPYC).", "PBE0-D3(BJ) single points of the two unrelaxed fragments, in the DFT code (11 atoms): 7 s on 4 vCPUs (AMD EPYC)."]}